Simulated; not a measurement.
{"formula": "CrVO3", "space_group": "P1", "property": "spontaneous polarisation and its reversal", "method": {"name": "r²SCAN+U (U = 1 eV on Cr and 1 eV on V), with a search for a non-polar structure from which the Berry phase could be followed, at 0 K", "program": "The DFT code, with our own scripts for that search", "known_error": "The error of these figures isn't known, since our tests against measurement counted no such run."}, "notes": ["Of four far references that were found, DFT was given only the two that a learned potential, PET-OMat, chose after relaxing each itself. No value here is the potential's.", "References were sought only in the crystal's primitive cell. An antipolar order that needs a larger cell wasn't tried, and could lie far lower, even below the crystal.", "The search can miss a real ferroelectric, as in our tests it did NaNO₂, which reverses by turning its groups.", "The remaining notes are on the crystal's structure and ground state.", "In our tests on oxides, the gap in r²SCAN with a U missed measured ones by 0.5 eV on average, and was about as often too wide as too narrow.", "r²SCAN+U can choose the wrong magnetic order, or give one to a crystal that really has none."], "caution": "Some of these results are doubtful; see the notes after them.", "structure": {"cell": {"a": 5.008, "b": 5.411, "c": 8.637, "alpha": 74.75, "beta": 89.98, "gamma": 62.7}, "sites": [["Cr", "1a", 0, 0, 0], ["Cr", "1a", 0.0432, 0.9187, 0.3503], ["Cr", "1a", 0.5005, 0.0025, 0.5023], ["Cr", "1a", 0.7907, 0.4171, 0.6002], ["V", "1a", 0.2412, 0.5086, 0.75], ["V", "1a", 0.2994, 0.4049, 0.1015], ["V", "1a", 0.5414, 0.9097, 0.8513], ["V", "1a", 0.7507, 0.5101, 0.253], ["O", "1a", 0.0519, 0.2054, 0.148], ["O", "1a", 0.0526, 0.2071, 0.4557], ["O", "1a", 0.0799, 0.21, 0.7998], ["O", "1a", 0.4517, 0.7113, 0.0506], ["O", "1a", 0.4894, 0.7129, 0.3989], ["O", "1a", 0.4981, 0.7123, 0.7024], ["O", "1a", 0.5482, 0.2104, 0.649], ["O", "1a", 0.5524, 0.2069, 0.952], ["O", "1a", 0.5953, 0.2071, 0.3025], ["O", "1a", 0.9513, 0.7108, 0.5489], ["O", "1a", 1.0004, 0.7037, 0.8997], ["O", "1a", 0.9956, 0.7105, 0.2048]], "relaxed_in": "r²SCAN+U (U = 1 eV on Cr and 1 eV on V)", "starting_structure": "a calculated one from the Materials Project"}, "values": {"spontaneous_polarisation_μC_per_cm2": null, "switching_barrier_upper_bound_meV_per_atom": null, "polar_well_depth_upper_bound_meV_per_atom": null, "ideal_switching_field_upper_bound_MV_per_cm": null}, "ground_state": {"method": "r²SCAN+U", "program": "dft", "energy_above_hull_meV_per_atom": 7, "magnetic_order": "ferrimagnetic", "kind_of_order_is_decided_in_this_method": false}, "notes_on_the_results": {"notes": ["This run failed a check, so its figures are only in these notes, as calculated, and aren't given as values. The non-polar structure that was found is so distant that, without a firm path to it, it says little of the polar well.", "No polarisation or barrier is given. The reference is a non-polar structure halfway to the reversed crystal, but a point on the way to it couldn't be calculated. Each atom is taken straight to a nearby place of its kind in the reversed copy, so routes on which a group turns far, and most on which layers slide, aren't tried.", "Relaxed with its symmetry held, the reference has space group P-1, and came out 308 meV per atom above the crystal.", "With its own axes and origin, it has a = 5.42 Å, b = 5.581 Å, c = 8.464 Å, alpha = 71.18°, beta = 83.7° and gamma = 63.68°, with Cr at 1a (0, 0, 0), Cr at 1h (0.5, 0.5, 0.5), Cr at 2i (0.2546, 0.5542, 0.8968), V at 1b (0, 0, 0.5), V at 1g (0, 0.5, 0.5), V at 2i (0.3808, 0.1838, 0.23), O at 2i (0.1583, 0.2377, 0.0458), O at 2i (0.1809, 0.59, 0.651), O at 2i (0.2376, 0.9346, 0.8026), O at 2i (0.2816, 0.8785, 0.359), O at 2i (0.3272, 0.6026, 0.1012) and O at 2i (0.3302, 0.313, 0.419).", "Another reference, in space group P-1, lies 489 meV per atom above the crystal. It gives no polarisation, since its moments aren't the crystal's.", "The reference lies so high that it says little of how firmly the crystal is polar, and no depth is given for the polar well.", "The search found only far references, which take a large shear, or a shift of over 1.2 Å for some atom or 0.56 Å as a root mean square. A real crystal may well not switch by so long a route.", "With a U this crystal's electrons have several states, which weren't searched again in the reference. That could therefore lie lower, so its energy, the well's depth and the field aren't given as values. Where a reference slides back into the crystal, it is relaxed again from a symmetric filling of the orbitals, which can leave it tens of meV per atom too high.", "The remaining notes are on the crystal's structure and ground state.", "The magnetic order is undecided, since the lowest states are too close to rank with confidence.", "The gap depends on the order: in r²SCAN+U and on the same k-points, another state, with opposed spins and no net moment, has a gap that is 0.31 eV wider."]}, "run_times": {"this_property": ["The learned potential PET-OMat, screening of polarisation-switching paths (20 atoms, 4 paths): 32 s on 4 vCPUs (Intel Xeon).", "r²SCAN+U relaxation, 4 runs (20 atoms, spin-polarised): from 16 s (90 k-points, 2 steps) to 4.2 min (60 k-points, 23 steps) on 16 vCPUs, summing to 6.0 min.", "r²SCAN+U single point, 2 runs (20 atoms, 196 k-points, spin-polarised): 67 to 88 s each on 16 vCPUs.", "r²SCAN+U single point with band energies, 6 runs (20 atoms, 196 k-points, spin-polarised): from 48 s (bands at 306 k-points) to 3.6 min (bands at 321 k-points) on 16 vCPUs, summing to 10 min.", "r²SCAN+U single point with Berry-phase polarisation, with its SCF unconverged, 4 runs (20 atoms, 120 k-points, spin-polarised): 2.4 to 7.0 min each on 16 vCPUs, summing to 20 min.", "r²SCAN+U single point with Berry-phase polarisation (20 atoms, 120 k-points, spin-polarised): 2.1 min on 16 vCPUs (AMD EPYC).", "Together these used 11 vCPU-hours."]}}